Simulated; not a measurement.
{"formula": "Mg2NbN3", "space_group": "C2/c", "property": "point defect", "of": {"defect": "Nb vacancy"}, "method": {"name": "r²SCAN supercell at one k-point, searched from several starting structures in PBEsol, corrected for its size, and set against HSE06's band edges", "program": "VASP 6.6.1, with our DFT code for the band edges and the permittivity, and pydefect 0.10.1 for the correction"}, "notes": ["Charges from +3 to −5 were calculated, in a supercell of 72 atoms whose images lie 9.5 Å apart. There, at one mean-value k-point, away from Γ, VASP relaxed 71 defect structures with PBEsol, and then, with r²SCAN, the best at each charge that the defect held. A relaxation stops, often at its first step in the second functional, once it is predicted to gain under 4 meV more in the first or 8 meV in the second, and that gain is counted. One that runs out of steps may have up to 50 meV left. The size correction (after Kumagai and Oba) uses a static permittivity of 11 to 76 by axis.", "N₂ is taken as no richer than at 1000 K and 1 bar, and all else is at 0 K.", "The remaining notes are on the crystal's structure and ground state.", "The gap in r²SCAN is typically 20 to 30% too narrow, by our tests."], "caution": "Some of these results are doubtful; see the notes after them.", "values": {"host_band_gap_eV": 2.31, "stable_charges": [3, 1, -4, -5], "further_charges_may_be_stable": true, "transition_levels": [{"charges": "+3/+1", "above_valence_band_eV": 0.89, "below_conduction_band_eV": 1.42}, {"charges": "+1/-4", "above_valence_band_eV": 1.55, "below_conduction_band_eV": 0.76}, {"charges": "-4/-5", "above_valence_band_eV": 2.28, "below_conduction_band_eV": 0.03}], "formation_energy_with_fermi_level_at_valence_band_top_eV": {"+3": 3.08, "+2": 4.78, "+1": 4.85, "-2": 10.41, "-3": 11.3, "-4": 12.58, "-5": 14.86}, "formation_energy_with_fermi_level_in_mid_gap_eV": 6.0, "growth_for_these_energies": {"favours_the_defect": "most", "chemical_potentials_from_elements_at_0_K_eV": {"Nb": -2.66}, "in_equilibrium_with": ["N₂ gas at 1000 K and 1 bar", "solid Mg₃N₂ from the Materials Project"]}, "opposite_growth": {"chemical_potentials_from_elements_at_0_K_eV": {"Nb": -1.04}, "in_equilibrium_with": ["solid Mg₃N₂ from the Materials Project", "solid MgNb₂N₃ from our own calculations"], "adds_to_formation_energy_eV": 1.62}, "unpaired_electrons": {"+3": 0, "+1": 0, "-4": 1, "-5": 0}, "capture_of_a_carrier": {"charge_before": -4, "captures": "hole", "zero_phonon_line_eV": 1.28, "relaxation_energy_eV": 0.4, "mean_phonon_energy_meV": 60, "huang_rhys_factor": 6.6, "classical_barrier_to_nonradiative_capture_eV": 0.48, "emission_peak_if_radiative_eV": 0.88, "emission_width_at_300_K_eV": 0.4}}, "structure": {"cell": {"a": 9.485, "b": 6.153, "c": 5.7, "beta": 117.83}, "sites": [["Mg", "8f", 0.1649, 0.0806, 0.0772], ["Nb", "4e", 0, 0.4106, 0.25], ["N", "4e", 0, 0.0995, 0.25], ["N", "8f", 0.1563, 0.4303, 0.0736]], "relaxed_in": "r²SCAN", "starting_structure": "a calculated one from the Materials Project"}, "ground_state": {"method": "r²SCAN", "program": "our DFT code", "energy_above_hull_meV_per_atom": 0, "magnetic_order": "none"}, "notes_on_the_results": {"notes": ["Aligned by the mean electrostatic potential, HSE06's valence-band top lies 0.48 eV below r²SCAN's, and its conduction-band bottom 0.25 eV above r²SCAN's, whose gap is 1.58 eV with the supercell's settings. Unless it is said below, a deep level stays put while those edges move, so its depth changes by that edge's shift.", "The level (+3/+1) takes more than one electron at once (negative U), and there the charge +2 lies 0.82 eV higher. The level (+1/−4) takes more than one electron at once (negative U), and there the charge 0 lies 0.07 eV higher with its electron self-trapped (and its self-interaction taken out), −1 lies 0.49 eV higher, −2 lies 0.92 eV higher and −3 lies 0.26 eV higher.", "At a charge of −5, its 5 nearest N (at first 1.91 to 2.15 Å away) move about 0.25 Å outwards. At a charge of −4, with one unpaired electron and 80% of the atoms' spin on one N, its 5 nearest N (at first 1.91 to 2.15 Å away) move about 0.2 Å outwards. At a charge of +1, one N atom nearby moves 2.0 Å, into the empty site, and then has 2 N at 1.30 to 1.39 Å. At a charge of +3, one N atom nearby moves 3.1 Å, into the empty site, and then has 2 N at 1.18 Å.", "At a charge of −1 it or the atoms near it can rearrange, but the best such structure that was found misses being stable by 0.49 eV where it comes nearest: one N atom nearby moves 1.9 Å, and then has 1 N at 1.23 Å.", "At a charge of −4 the defect can capture a hole from the valence-band top, which frees 1.28 eV. The atoms then move, by 0.9 amu^½ Å in mass-weighted distance, and give 0.40 eV to phonons, so the emission peaks at 0.88 eV. Of that relaxation, 0.22 eV is the correction for the cell's size, mostly for the ions' polarisation beyond it. The motion and its forces are only those within the cell. By the forces that set off that motion, the phonons' mean energy is 60 meV, and so the Huang–Rhys factor is 6.6. That makes the band 0.37 eV wide at half its height in the cold, and 0.40 eV at 300 K. The two states' parabolas cross 0.48 eV up, which is the classical barrier to capture without light. Any error in HSE06's gap passes into these energies. This capture is at the level (−3/−4), 1.28 eV above the valence-band top and 1.03 eV below the conduction-band bottom. That isn't among the levels above, since the state at a charge of −3 misses being stable by 0.26 eV where it comes nearest. In that state, with two unpaired electrons and 33% of the atoms' spin on one N, its 5 nearest N (at first 1.91 to 2.15 Å away) move about 0.2 Å outwards. Stiff modes rule the phonons' mean energy, so the Huang–Rhys factor is a lower bound. In our tests in GaN, this method's emission peaks were 0.15 to 0.9 eV too low.", "At a charge of −3 or above, the vacancy's holes can bond the anions around it in many ways. So further starting structures brought those anions together, or moved one towards the empty site. The most promising new structures, if any, were also relaxed in r²SCAN, and count where it finds them clearly lower. A still lower one isn't ruled out. That near the conduction-band bottom, and at so high a charge, (−4/−5) may not lie in the gap at all, given the error of the correction for the cell's size. At a charge of −5 the correction for the cell's size is 3.3 eV. It takes the charge as a point, and hasn't been tested here at so high a charge, so what rests on that state is less sure than usual.", "With the Fermi level at the conduction-band bottom, Mg on Nb's site and a distant vacancy of Mg together cost 2.6 eV less, so there this vacancy may turn into such a pair.", "These numbers aren't settled, and are only for information. With the Fermi level at the valence-band top, the formation energy came out at 8.43 eV at a charge of −1.", "With the Fermi level at the valence-band top, the formation energy is 6.46 eV at a charge of 0. By these runs that charge is never stable.", "The size correction reaches 3.3 eV, so the energy at a charge of −4 and −5 is less sure. The level (−4/−5) lies inside r²SCAN's own conduction band, and would leave the gap if it moved with that edge to HSE06's. Each charge's spin was chosen at a k-point that splits degenerate levels, and in PBEsol unless another came close there, so a higher one may be the true one. Only the nearest neighbours are listed, so longer bonds may be left out."], "on_the_method": {"known_error": "This sort of defect wasn't checked systematically, but donors' levels deeper than 0.1 eV were 0.4 eV from measured ones on average, and anion vacancies' 0.6 eV; formation energies were 0.5 eV off for Schottky and Frenkel pairs, nearly all in halides, and a like calculation of neutral oxygen vacancies was 0.8 eV off."}}, "run_times": {"this_property": ["Our DFT code, r²SCAN single point (12 atoms, 60 k-points): 6 s on 4 vCPUs (Intel Xeon 6975P-C).", "Our DFT code, HSE06 single point with band energies (12 atoms, 60 k-points, bands at 5 k-points): 46 s on 16 vCPUs (AMD EPYC).", "Our DFT code, r²SCAN single point with band energies (12 atoms, 5×5×5 k-mesh, bands at 4 k-points): 9 s on 4 vCPUs (AMD EPYC).", "Our DFT code, r²SCAN DFPT Γ-point phonons, permittivity and Born charges with their ground state (12 atoms, 105 k-points, further k-points of its own for the field's response): 44 s on 16 vCPUs (Intel Xeon).", "pydefect, finite-size charge corrections, 88 runs: 2 to 5 s each on 4 vCPUs (AMD EPYC), summing to 3.9 min.", "Its runs, timed or not, include those on the perfect crystal, and any on an element, but not those behind its hull of competing phases."]}}